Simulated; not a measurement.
{"formula": "AlTaO4", "space_group": "I4_1md", "property": "dielectric response", "method": {"name": "r²SCAN perturbation theory, at 0 K", "program": "dft", "known_error": "In our tests against measurements, in r²SCAN, electronic permittivities under 5, in transition metals' compounds, were typically 10% off (4 crystals), and static ones from 20 to 40 were 16% off (20, mostly measured at room temperature)."}, "notes": ["The indices and the reflectance, at normal incidence, hold well below the gap and above the vibrations, and the polarisability is by Clausius and Mossotti's relation. A single permittivity is a mean over directions, and the single index and the reflectance follow from the mean electronic permittivity. The principal indices are listed lowest first, and the birefringence is their spread.", "Tensors have x along a and y in the plane of a and b, and a Born tensor is that of the atom at its site's listed position, with a row for each direction of the field. An element's sites are numbered in the structure's order.", "The listed frequencies are harmonic, at Γ and transverse, with each degenerate set given once. Stability away from Γ wasn't calculated.", "The static permittivity is for a cell that keeps its shape, so it leaves out any part from a piezoelectric strain.", "The values leave out spin–orbit coupling.", "The remaining notes are on the crystal's structure and ground state.", "In a wide-gap oxide of Ti, V, Nb, Ta, Mo or W, the gap in r²SCAN is typically 0 to 15% below the measured edge of absorption, by our tests."], "caution": "Some of these results are doubtful; see the notes after them.", "values": {"static_permittivity": 29.5, "electronic_permittivity": 4.31, "ionic_permittivity": 25.2, "refractive_index": 2.07, "principal_refractive_indices": [2.066, 2.066, 2.093], "birefringence": 0.027, "reflectance_below_the_gap": 0.122, "electronic_polarisability_Å3_per_formula_unit": 7.74, "static_permittivity_tensor": [[35.1, 0, 0], [0, 35.1, 0], [0, 0, 18.2]], "electronic_permittivity_tensor": [[4.27, 0, 0], [0, 4.27, 0], [0, 0, 4.38]], "born_charges_e": [{"site": "Al", "mean": 3.46, "tensor": [[3.78, 0, 0], [0, 2.59, 0], [0, 0, 4.0]]}, {"site": "Ta", "mean": 6.55, "tensor": [[7.03, 0, 0], [0, 6.36, 0], [0, 0, 6.25]]}, {"site": "O1", "mean": -2.82, "tensor": [[-1.39, 0, 0], [0, -4.43, -0.58], [0, -0.51, -2.65]]}, {"site": "O2", "mean": -2.18, "tensor": [[-1.32, 0, 0], [0, -2.74, 0.78], [0, 0.63, -2.48]]}], "infrared_active_frequencies_cm-1": [107, 210, 259, 340, 352, 366, 413, 423, 486, 532, 555, 675, 684, 809], "permittivity_that_each_adds": [7.53, 6.1, 2.21, 3.52, 2.68, 0.53, 0.0, 0.19, 0.82, 0.9, 0.33, 0.28, 0.03, 0.04], "other_optical_frequencies_cm-1": [152, 161, 312, 327, 461, 469, 502, 590, 671, 891], "highest_polar_longitudinal_frequency_cm-1": 857}, "structure": {"cell": {"a": 6.468, "c": 5.914}, "sites": [["Al", "4a", 0, 0, 0], ["Ta", "4a", 0, 0, 0.4895], ["O", "8b", 0, 0.1941, 0.7623], ["O", "8b", 0, 0.1997, 0.2486]], "relaxed_in": "r²SCAN", "starting_structure": "a calculated one from the Alexandria database"}, "ground_state": {"method": "r²SCAN", "program": "dft", "energy_above_hull_meV_per_atom": 42, "magnetic_order": "none"}, "notes_on_the_results": {"notes": ["The k-mesh may be coarse for the vibrations. It wasn't refined further, since a small error in their forces would change the static permittivity by under 4%.", "Of the 25.2 that the ions add to the mean permittivity, 7.53 comes from the vibration at 107 cm⁻¹ (kinetic energy 58% Ta, 28% O and 14% Al), 6.10 from that at 210 cm⁻¹ (49% Ta and 44% O) and 3.52 from that at 340 cm⁻¹ (77% O and 23% Ta). The polar vibrations' mean frequency, weighted by what each adds and taken over inverse squares, is 168 cm⁻¹.", "The lowest optical vibration's kinetic energy is 58% Ta, 28% O and 14% Al, and the highest one's 100% O.", "The remaining notes are on the crystal's structure and ground state.", "The crystal lies 42 meV per atom above another structure of this formula, a measured one (COD 9004254) in space group Pbcn."]}, "run_times": {"this_property": ["r²SCAN DFPT Γ-point phonons, permittivity and Born charges with their ground state (12 atoms, 72 k-points, further k-points of its own for the field's response): 22 s on 16 vCPUs (AMD EPYC)."]}}